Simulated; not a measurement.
{"formula": "AgTe", "space_group": "Pnma", "property": "the band gap in LAK, TASK, mTASK or HLE17, semilocal stand-ins for a hybrid", "method": {"name": "a meta-GGA made for gaps, starting from the crystal as relaxed in r²SCAN+rVV10", "program": "VASP 6.6.1", "settings": {"functional": "LAK"}, "run_in": "LAK", "in_general": "Each meta-GGA is self-consistent on the ground state's structure and magnetic order, without spin–orbit coupling. Against measured gaps, our mean signed errors for s–p semiconductors and for insulators over 4.5 eV were: TASK +0.1 and −0.5 eV, mTASK +0.4 and +0.5, LAK −0.2 and −2.4, HLE17 −0.3 and −1.7, and r²SCAN −0.6 and −2.5. All were low for oxides with empty d shells, and TASK averaged −0.7 in oxides and fluorides. VASP gives the levels, and our own scripts find the band edges. Any check in GPAW calls Libxc through a wrapper of our own for LAK and HLE17, and makes some of its PAW files afresh."}, "values": {"band_gap_in_LAK_in_eV": 0.67, "excess_of_the_least_direct_gap_over_the_band_gap_in_LAK_in_eV": 0.02}, "structure": {"cell": {"a": 19.889, "b": 8.942, "c": 4.656}, "sites": [["Ag", "4c", 0.0579, 0.25, 0.2106], ["Ag", "4c", 0.3457, 0.25, 0.2152], ["Ag", "8d", 0.0688, 0.0039, 0.6088], ["Te", "4c", 0.2402, 0.25, 0.8106], ["Te", "4c", 0.4747, 0.25, 0.7989], ["Te", "8d", 0.1586, 0.0227, 0.069]], "relaxed_in": "r²SCAN+rVV10", "starting_structure": "a measured one from the Crystallography Open Database"}, "notes_on_the_results": {"notes": ["Band gap in LAK, by VASP, on the structure that r²SCAN+rVV10 gave: 0.67 eV, indirect, from a point near k = (0, 0, 0.11) to Γ. At their nearest, the two edges' k-points lie 0.15 Å⁻¹ apart. The least direct gap is 0.69 eV, at Γ. Here k is in the reciprocal axes of the conventional cell.", "Band gap in r²SCAN+rVV10 itself, by our DFT code in the ground state: 0.54 eV, indirect, from a point near k = (0, 0, 0.11) to Γ."]}, "run_times": {"this_calculation": ["VASP, LAK ground state and band-edge search (32 atoms, 30 k-points): 2.2 h on 16 vCPUs (Intel Xeon)."]}}